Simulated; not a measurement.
{"material": "amorphous Ba₀.₉Mg₀.₁O₁ on GaN", "family": "amorphous insulators on GaN and silicon carbide", "design": {"channel": "GaN", "host": "Ba", "guest": "Mg", "share": 0.1, "nitrogen": 0}, "what": "one periodic stack of amorphous Ba₀.₉Mg₀.₁O₁ and GaN(0001), with two interfaces", "formula": "Ba44Ga120Mg5H18N120O58", "method": "Quenched from the melt with the learned potential PET-MAD, and partly relaxed in r²SCAN with the channel's inner planes held. The barriers use this stack's line-up, HSE06 edges for the channel, and dielectric-dependent PBE0 edges for the vibrating glass. The channel is two mirrored halves, whose backs are capped with hydrogen and face each other across a gap.", "check_against_measurements": {"summary": "Barriers for holes were compared with 18 photoemission values from three groups, mostly of simple oxides on GaN. A change of insulator within one group's values was 0.63 eV off, against 1.03 eV for predicting no change, but among the metal oxides alone it was hardly better than predicting no change. Barriers for electrons failed the same check (1.6 eV off, no better than no change), and oxynitrides, the interface's own dipole and the other properties are unchecked.", "properties": {"barrier for holes": {"bar": "missed, with an error in a change of 0.63 eV, where 0.5 was allowed and predicting no change gives 1.03", "least_change_taken_as_resolved": "0.65 eV"}}, "failed": {"barrier for electrons": "an error in a change of 1.63 eV, against a bar of 0.50 and 1.60 for predicting no change"}}, "caveats": ["The hybrid's gaps of these glasses can miss those of real films by about 2 eV either way. Silica's is 9.9 eV against a measured 8.9 (Afanas'ev and Stesmans, 2000), and MgO's barriers on GaN are 2.3 eV for holes and 0.1 for electrons, against a measured 1.2 and 2.8 (Supardan and colleagues, 2019)."], "caution": "Some of these results are doubtful; see the notes after them.", "quench_ps": 13.8, "barriers_ev": {"electrons": 0.986, "holes": -0.335}, "r2scan_gap_at_one_k_point_ev": 1.325, "largest_force_left_ev_angstrom": 0.551, "structure_from_learned_potential": {"lattice_angstrom": [[9.567, 5.524, 0.0], [-9.567, 5.524, 0.0], [0.0, 0.0, 54.06]], "sites_fractional": [["Ga", 0.0046, 0.522, 0.5169], ["Ga", 0.1517, 0.8124, 0.5173], ["Ga", 0.985, 0.9881, 0.5209], ["Ga", 0.1714, 0.3363, 0.5223], ["Ga", 0.3336, 0.6667, 0.5204], ["Ga", 0.3208, 0.1524, 0.5232], ["Ga", 0.5007, 0.5025, 0.5211], ["Ga", 0.6688, 0.8352, 0.5099], ["Ga", 0.4992, 0.9988, 0.5188], ["Ga", 0.6638, 0.3321, 0.5209], ["Ga", 0.8377, 0.6696, 0.5119], ["Ga", 0.8311, 0.1701, 0.5206], ["N", 0.1767, 0.6665, 0.5041], ["N", 0.324, 0.989, 0.5086], ["N", 0.1567, 0.1608, 0.5099], ["N", 0.3352, 0.5003, 0.508], ["N", 0.4991, 0.8309, 0.5066], ["N", 0.4925, 0.3284, 0.5098], ["N", 0.6676, 0.6656, 0.5062], ["N", 0.833, 0.0067, 0.5062], ["N", 0.6655, 0.1685, 0.5072], ["N", 0.8271, 0.4973, 0.506], ["N", 0.0014, 0.8365, 0.5052], ["N", 0.0017, 0.343, 0.5102], ["Ga", 0.1686, 0.6669, 0.4693], ["Ga", 0.3322, 0.9996, 0.4718], ["Ga", 0.1664, 0.1667, 0.4726], ["Ga", 0.3329, 0.4998, 0.4719], ["Ga", 0.4962, 0.8328, 0.4701], ["Ga", 0.4983, 0.3318, 0.4726], ["Ga", 0.6647, 0.6636, 0.4691], ["Ga", 0.8367, 0.0043, 0.4699], ["Ga", 0.667, 0.1672, 0.4713], ["Ga", 0.8318, 0.4967, 0.4698], ["Ga", 0.0024, 0.8363, 0.4694], ["Ga", 0.0014, 0.3345, 0.4722], ["N", 0.0, 0.5, 0.4591], ["N", 0.1667, 0.8333, 0.4591], ["N", 0.0, 0.0, 0.4591], ["N", 0.1667, 0.3333, 0.4591], ["N", 0.3333, 0.6667, 0.4591], ["N", 0.3333, 0.1667, 0.4591], ["N", 0.5, 0.5, 0.4591], ["N", 0.6667, 0.8333, 0.4591], ["N", 0.5, 0.0, 0.4591], ["N", 0.6667, 0.3333, 0.4591], ["N", 0.8333, 0.6667, 0.4591], ["N", 0.8333, 0.1667, 0.4591], ["Ga", 0.0, 0.5, 0.4229], ["Ga", 0.1667, 0.8333, 0.4229], ["Ga", 0.0, 0.0, 0.4229], ["Ga", 0.1667, 0.3333, 0.4229], ["Ga", 0.3333, 0.6667, 0.4229], ["Ga", 0.3333, 0.1667, 0.4229], ["Ga", 0.5, 0.5, 0.4229], ["Ga", 0.6667, 0.8333, 0.4229], ["Ga", 0.5, 0.0, 0.4229], ["Ga", 0.6667, 0.3333, 0.4229], ["Ga", 0.8333, 0.6667, 0.4229], ["Ga", 0.8333, 0.1667, 0.4229], ["N", 0.1667, 0.6667, 0.4111], ["N", 0.3333, 1.0, 0.4111], ["N", 0.1667, 0.1667, 0.4111], ["N", 0.3333, 0.5, 0.4111], ["N", 0.5, 0.8333, 0.4111], ["N", 0.5, 0.3333, 0.4111], ["N", 0.6667, 0.6667, 0.4111], ["N", 0.8333, 1.0, 0.4111], ["N", 0.6667, 0.1667, 0.4111], ["N", 0.8333, 0.5, 0.4111], ["N", 0.0, 0.8333, 0.4111], ["N", 1.0, 0.3333, 0.4111], ["Ga", 0.1667, 0.6667, 0.3749], ["Ga", 0.3333, 1.0, 0.3749], ["Ga", 0.1667, 0.1667, 0.3749], ["Ga", 0.3333, 0.5, 0.3749], ["Ga", 0.5, 0.8333, 0.3749], ["Ga", 0.5, 0.3333, 0.3749], ["Ga", 0.6667, 0.6667, 0.3749], ["Ga", 0.8333, 1.0, 0.3749], ["Ga", 0.6667, 0.1667, 0.3749], ["Ga", 0.8333, 0.5, 0.3749], ["Ga", 0.0, 0.8333, 0.3749], ["Ga", 1.0, 0.3333, 0.3749], ["N", 0.0, 0.5, 0.363], ["N", 0.1667, 0.8333, 0.363], ["N", 0.0, 0.0, 0.363], ["N", 0.1667, 0.3333, 0.363], ["N", 0.3333, 0.6667, 0.363], ["N", 0.3333, 0.1667, 0.363], ["N", 0.5, 0.5, 0.363], ["N", 0.6667, 0.8333, 0.363], ["N", 0.5, 0.0, 0.363], ["N", 0.6667, 0.3333, 0.363], ["N", 0.8333, 0.6667, 0.363], ["N", 0.8333, 0.1667, 0.363], ["Ga", 0.0, 0.5, 0.3268], ["Ga", 0.1667, 0.8333, 0.3268], ["Ga", 0.0, 0.0, 0.3268], ["Ga", 0.1667, 0.3333, 0.3268], ["Ga", 0.3333, 0.6667, 0.3268], ["Ga", 0.3333, 0.1667, 0.3268], ["Ga", 0.5, 0.5, 0.3268], ["Ga", 0.6667, 0.8333, 0.3268], ["Ga", 0.5, 0.0, 0.3268], ["Ga", 0.6667, 0.3333, 0.3268], ["Ga", 0.8333, 0.6667, 0.3268], ["Ga", 0.8333, 0.1667, 0.3268], ["N", 0.1667, 0.6667, 0.315], ["N", 0.3333, 1.0, 0.315], ["N", 0.1667, 0.1667, 0.315], ["N", 0.3333, 0.5, 0.315], ["N", 0.5, 0.8333, 0.315], ["N", 0.5, 0.3333, 0.315], ["N", 0.6667, 0.6667, 0.315], ["N", 0.8333, 1.0, 0.315], ["N", 0.6667, 0.1667, 0.315], ["N", 0.8333, 0.5, 0.315], ["N", 0.0, 0.8333, 0.315], ["N", 1.0, 0.3333, 0.315], ["H", 0.3333, 1.0, 0.2961], ["H", 0.1667, 0.1667, 0.2961], ["H", 0.3333, 0.5, 0.2961], ["H", 0.5, 0.8333, 0.2961], ["H", 0.6667, 0.6667, 0.2961], ["H", 0.6667, 0.1667, 0.2961], ["H", 0.8333, 0.5, 0.2961], ["H", 0.0, 0.8333, 0.2961], ["H", 1.0, 0.3333, 0.2961], ["Ga", 0.9982, 0.502, 0.9991], ["Ga", 0.1736, 0.8418, 0.9981], ["Ga", 0.003, 0.9955, 0.0074], ["Ga", 0.1571, 0.3276, 0.9963], ["Ga", 0.3305, 0.6713, 0.9983], ["Ga", 0.3383, 0.1687, 0.0065], ["Ga", 0.4951, 0.5039, 0.9972], ["Ga", 0.6714, 0.8509, 0.9998], ["Ga", 0.5024, 0.9986, 0.0093], ["Ga", 0.6685, 0.3247, 0.9971], ["Ga", 0.8267, 0.6629, 0.9965], ["Ga", 0.8187, 0.143, 0.9999], ["N", 0.166, 0.6724, 0.0114], ["N", 0.3364, 0.002, 0.014], ["N", 0.1692, 0.1668, 0.0116], ["N", 0.3238, 0.497, 0.0099], ["N", 0.4997, 0.8306, 0.0134], ["N", 0.5049, 0.3375, 0.0106], ["N", 0.6638, 0.6739, 0.0095], ["N", 0.8411, 0.9979, 0.015], ["N", 0.6688, 0.1653, 0.0135], ["N", 0.8267, 0.4973, 0.0105], ["N", 0.9995, 0.8266, 0.0111], ["N", 0.9885, 0.3227, 0.0098], ["Ga", 0.1668, 0.6669, 0.0474], ["Ga", 0.3313, 0.9983, 0.0503], ["Ga", 0.1669, 0.1692, 0.0493], ["Ga", 0.332, 0.4997, 0.0466], ["Ga", 0.4995, 0.8293, 0.0494], ["Ga", 0.5042, 0.3374, 0.0479], ["Ga", 0.6669, 0.6677, 0.0466], ["Ga", 0.8325, 0.9999, 0.0502], ["Ga", 0.67, 0.1702, 0.0494], ["Ga", 0.833, 0.5001, 0.0469], ["Ga", 0.9992, 0.8288, 0.0482], ["Ga", 0.9988, 0.3324, 0.0468], ["N", 0.0, 0.5, 0.0599], ["N", 0.1667, 0.8333, 0.0599], ["N", 0.0, 0.0, 0.0599], ["N", 0.1667, 0.3333, 0.0599], ["N", 0.3333, 0.6667, 0.0599], ["N", 0.3333, 0.1667, 0.0599], ["N", 0.5, 0.5, 0.0599], ["N", 0.6667, 0.8333, 0.0599], ["N", 0.5, 0.0, 0.0599], ["N", 0.6667, 0.3333, 0.0599], ["N", 0.8333, 0.6667, 0.0599], ["N", 0.8333, 0.1667, 0.0599], ["Ga", 0.0, 0.5, 0.0961], ["Ga", 0.1667, 0.8333, 0.0961], ["Ga", 0.0, 0.0, 0.0961], ["Ga", 0.1667, 0.3333, 0.0961], ["Ga", 0.3333, 0.6667, 0.0961], ["Ga", 0.3333, 0.1667, 0.0961], ["Ga", 0.5, 0.5, 0.0961], ["Ga", 0.6667, 0.8333, 0.0961], ["Ga", 0.5, 0.0, 0.0961], ["Ga", 0.6667, 0.3333, 0.0961], ["Ga", 0.8333, 0.6667, 0.0961], ["Ga", 0.8333, 0.1667, 0.0961], ["N", 0.1667, 0.6667, 0.1079], ["N", 0.3333, 1.0, 0.1079], ["N", 0.1667, 0.1667, 0.1079], ["N", 0.3333, 0.5, 0.1079], ["N", 0.5, 0.8333, 0.1079], ["N", 0.5, 0.3333, 0.1079], ["N", 0.6667, 0.6667, 0.1079], ["N", 0.8333, 1.0, 0.1079], ["N", 0.6667, 0.1667, 0.1079], ["N", 0.8333, 0.5, 0.1079], ["N", 0.0, 0.8333, 0.1079], ["N", 1.0, 0.3333, 0.1079], ["Ga", 0.1667, 0.6667, 0.1441], ["Ga", 0.3333, 1.0, 0.1441], ["Ga", 0.1667, 0.1667, 0.1441], ["Ga", 0.3333, 0.5, 0.1441], ["Ga", 0.5, 0.8333, 0.1441], ["Ga", 0.5, 0.3333, 0.1441], ["Ga", 0.6667, 0.6667, 0.1441], ["Ga", 0.8333, 1.0, 0.1441], ["Ga", 0.6667, 0.1667, 0.1441], ["Ga", 0.8333, 0.5, 0.1441], ["Ga", 0.0, 0.8333, 0.1441], ["Ga", 1.0, 0.3333, 0.1441], ["N", 0.0, 0.5, 0.156], ["N", 0.1667, 0.8333, 0.156], ["N", 0.0, 0.0, 0.156], ["N", 0.1667, 0.3333, 0.156], ["N", 0.3333, 0.6667, 0.156], ["N", 0.3333, 0.1667, 0.156], ["N", 0.5, 0.5, 0.156], ["N", 0.6667, 0.8333, 0.156], ["N", 0.5, 0.0, 0.156], ["N", 0.6667, 0.3333, 0.156], ["N", 0.8333, 0.6667, 0.156], ["N", 0.8333, 0.1667, 0.156], ["Ga", 0.0, 0.5, 0.1922], ["Ga", 0.1667, 0.8333, 0.1922], ["Ga", 0.0, 0.0, 0.1922], ["Ga", 0.1667, 0.3333, 0.1922], ["Ga", 0.3333, 0.6667, 0.1922], ["Ga", 0.3333, 0.1667, 0.1922], ["Ga", 0.5, 0.5, 0.1922], ["Ga", 0.6667, 0.8333, 0.1922], ["Ga", 0.5, 0.0, 0.1922], ["Ga", 0.6667, 0.3333, 0.1922], ["Ga", 0.8333, 0.6667, 0.1922], ["Ga", 0.8333, 0.1667, 0.1922], ["N", 0.1667, 0.6667, 0.204], ["N", 0.3333, 1.0, 0.204], ["N", 0.1667, 0.1667, 0.204], ["N", 0.3333, 0.5, 0.204], ["N", 0.5, 0.8333, 0.204], ["N", 0.5, 0.3333, 0.204], ["N", 0.6667, 0.6667, 0.204], ["N", 0.8333, 1.0, 0.204], ["N", 0.6667, 0.1667, 0.204], ["N", 0.8333, 0.5, 0.204], ["N", 0.0, 0.8333, 0.204], ["N", 1.0, 0.3333, 0.204], ["H", 0.3333, 1.0, 0.2229], ["H", 0.1667, 0.1667, 0.2229], ["H", 0.3333, 0.5, 0.2229], ["H", 0.5, 0.8333, 0.2229], ["H", 0.6667, 0.6667, 0.2229], ["H", 0.6667, 0.1667, 0.2229], ["H", 0.8333, 0.5, 0.2229], ["H", 0.0, 0.8333, 0.2229], ["H", 1.0, 0.3333, 0.2229], ["O", 0.2162, 0.9265, 0.9676], ["Ba", 0.4425, 0.6606, 0.8158], ["Ba", 0.0329, 0.4464, 0.8097], ["O", 0.7062, 0.4639, 0.6113], ["O", 0.4803, 0.4002, 0.7349], ["Mg", 0.6595, 0.1649, 0.5672], ["Ba", 0.5168, 0.185, 0.637], ["O", 0.3385, 0.9689, 0.9081], ["Ba", 0.3059, 0.5246, 0.9382], ["O", 0.9139, 0.6756, 0.6598], ["O", 0.3968, 0.5652, 0.6052], ["O", 0.3662, 0.3544, 0.9032], ["O", 0.6964, 0.1493, 0.7349], ["Ba", 0.077, 0.0882, 0.5833], ["O", 0.5314, 0.7308, 0.7494], ["Mg", 0.1074, 0.3959, 0.7055], ["O", 0.5185, 0.996, 0.5518], ["Ba", 0.2929, 0.8835, 0.5772], ["O", 0.7019, 0.8589, 0.814], ["O", 0.6571, 0.2665, 0.965], ["O", 0.3589, 0.7277, 0.9664], ["O", 0.0807, 0.4532, 0.7394], ["O", 0.8246, 0.6701, 0.9629], ["Ba", 0.0035, 0.4024, 0.5721], ["Ba", 0.912, 0.5203, 0.873], ["O", 0.902, 0.9025, 0.5504], ["O", 0.7748, 0.9393, 0.6117], ["O", 0.501, 0.1179, 0.7874], ["Mg", 0.797, 0.1267, 0.6178], ["O", 0.099, 0.2667, 0.7948], ["Ba", 0.9182, 0.3075, 0.9423], ["O", 0.7132, 0.598, 0.8982], ["Ba", 0.344, 0.7423, 0.8789], ["Ba", 0.4582, 0.9624, 0.9464], ["Ba", 0.0594, 0.6527, 0.7562], ["O", 0.1271, 0.2814, 0.9636], ["O", 0.5888, 0.4452, 0.6737], ["Ba", 0.4849, 0.3428, 0.582], ["O", 0.2978, 0.1145, 0.5564], ["Ba", 0.7092, 0.5072, 0.8233], ["Ba", 0.2865, 0.7527, 0.6876], ["O", 0.027, 0.4985, 0.9118], ["O", 0.8292, 0.1608, 0.5548], ["O", 0.5086, 0.4859, 0.7948], ["Ba", 0.5786, 0.669, 0.7061], ["O", 0.2482, 0.8633, 0.7243], ["Ba", 0.9404, 0.2106, 0.7526], ["Ba", 0.9736, 0.0118, 0.8141], ["Ba", 0.2087, 0.123, 0.9374], ["O", 0.5572, 0.8486, 0.6813], ["Ba", 0.3283, 0.2085, 0.798], ["Ba", 0.6402, 0.3218, 0.7577], ["O", 0.9768, 0.4153, 0.6836], ["O", 0.9284, 0.7466, 0.8459], ["Ba", 0.6644, 0.8809, 0.5708], ["O", 0.692, 0.3448, 0.5545], ["O", 0.0648, 0.1961, 0.7145], ["O", 0.8608, 0.7246, 0.7314], ["O", 0.9886, 0.2943, 0.612], ["Ba", 0.2014, 0.8307, 0.8192], ["O", 0.283, 0.1481, 0.8438], ["O", 0.4347, 0.9331, 0.8463], ["O", 0.5097, 0.7053, 0.9098], ["O", 0.9996, 0.935, 0.9198], ["O", 0.7113, 0.3099, 0.8474], ["Ba", 0.8275, 0.5377, 0.698], ["O", 0.1953, 0.3589, 0.5565], ["Ba", 0.6303, 0.4412, 0.9373], ["Ba", 0.0518, 0.715, 0.9379], ["O", 0.9779, 0.0658, 0.8605], ["Ba", 0.1043, 0.9061, 0.6405], ["Ba", 0.8558, 0.6671, 0.5755], ["O", 0.1424, 0.5884, 0.8481], ["Ba", 0.3601, 0.3004, 0.6977], ["O", 0.3081, 0.5036, 0.6956], ["Ba", 0.3233, 0.4859, 0.7563], ["Ba", 0.4707, 0.1596, 0.8713], ["Ba", 0.7142, 0.7021, 0.7706], ["Ba", 0.0847, 0.9572, 0.7348], ["O", 0.0624, 0.8424, 0.5969], ["O", 0.1036, 0.9421, 0.7813], ["O", 0.4729, 0.5838, 0.8577], ["Ba", 0.7464, 0.8095, 0.8623], ["O", 0.4822, 0.49, 0.964], ["Ba", 0.6849, 0.6202, 0.6394], ["Mg", 0.5147, 0.5476, 0.8913], ["Mg", 0.3599, 0.5436, 0.5696], ["Ba", 0.7776, 0.11, 0.6914], ["Ba", 0.2088, 0.3141, 0.8631], ["Ba", 0.0936, 0.9395, 0.8764], ["O", 0.5284, 0.5532, 0.554], ["O", 0.0135, 0.515, 0.9661], ["Ba", 0.2346, 0.3832, 0.6339], ["O", 0.331, 0.9094, 0.6457], ["O", 0.3236, 0.6798, 0.554], ["Ba", 0.7519, 0.8112, 0.9339], ["O", 0.7191, 0.9953, 0.9743], ["O", 0.7301, 0.1647, 0.6494], ["O", 0.2819, 0.2002, 0.6202], ["O", 0.6183, 0.0959, 0.6006], ["Ba", 0.9014, 0.4337, 0.6412], ["Ba", 0.5262, 0.8579, 0.6357], ["Ba", 0.469, 0.9303, 0.752], ["O", 0.2354, 0.673, 0.7897], ["O", 0.033, 0.6645, 0.5427], ["O", 0.844, 0.492, 0.7866], ["Ba", 0.641, 0.085, 0.8207]]}, "structure_after_r2scan": {"lattice_angstrom": [[9.567, 5.524, 0.0], [-9.567, 5.524, 0.0], [0.0, 0.0, 54.06]], "sites_fractional": [["Ga", 0.9989, 0.5178, 0.5159], ["Ga", 0.1533, 0.8195, 0.5169], ["Ga", 0.9885, 0.9911, 0.5206], ["Ga", 0.1738, 0.3386, 0.5223], ["Ga", 0.331, 0.6672, 0.5207], ["Ga", 0.326, 0.1577, 0.5234], ["Ga", 0.5036, 0.5062, 0.5214], ["Ga", 0.6696, 0.8329, 0.5112], ["Ga", 0.5008, 0.9985, 0.5191], ["Ga", 0.6648, 0.3333, 0.5204], ["Ga", 0.8512, 0.6703, 0.5166], ["Ga", 0.8321, 0.1708, 0.5204], ["N", 0.1727, 0.6681, 0.5049], ["N", 0.3274, 0.9923, 0.5087], ["N", 0.1601, 0.1638, 0.5098], ["N", 0.3368, 0.5031, 0.508], ["N", 0.4993, 0.8295, 0.5068], ["N", 0.4941, 0.3313, 0.5096], ["N", 0.6762, 0.6669, 0.5074], ["N", 0.8328, 0.0061, 0.5064], ["N", 0.6658, 0.1681, 0.507], ["N", 0.8246, 0.4951, 0.505], ["N", 0.0026, 0.8401, 0.5048], ["N", 0.0032, 0.3432, 0.5097], ["Ga", 0.1683, 0.6672, 0.4697], ["Ga", 0.3325, 0.0, 0.4719], ["Ga", 0.1665, 0.1666, 0.4728], ["Ga", 0.3334, 0.5002, 0.472], ["Ga", 0.497, 0.8327, 0.4705], ["Ga", 0.4986, 0.3324, 0.4727], ["Ga", 0.667, 0.6634, 0.4705], ["Ga", 0.8361, 0.0036, 0.4703], ["Ga", 0.6671, 0.1676, 0.4714], ["Ga", 0.8311, 0.4979, 0.4698], ["Ga", 0.0008, 0.8352, 0.4697], ["Ga", 0.0014, 0.3345, 0.4722], ["N", 0.0, 0.5, 0.4591], ["N", 0.1667, 0.8333, 0.4591], ["N", 0.0, 0.0, 0.4591], ["N", 0.1667, 0.3333, 0.4591], ["N", 0.3333, 0.6667, 0.4591], ["N", 0.3333, 0.1667, 0.4591], ["N", 0.5, 0.5, 0.4591], ["N", 0.6667, 0.8333, 0.4591], ["N", 0.5, 0.0, 0.4591], ["N", 0.6667, 0.3333, 0.4591], ["N", 0.8333, 0.6667, 0.4591], ["N", 0.8333, 0.1667, 0.4591], ["Ga", 0.0, 0.5, 0.4229], ["Ga", 0.1667, 0.8333, 0.4229], ["Ga", 0.0, 0.0, 0.4229], ["Ga", 0.1667, 0.3333, 0.4229], ["Ga", 0.3333, 0.6667, 0.4229], ["Ga", 0.3333, 0.1667, 0.4229], ["Ga", 0.5, 0.5, 0.4229], ["Ga", 0.6667, 0.8333, 0.4229], ["Ga", 0.5, 0.0, 0.4229], ["Ga", 0.6667, 0.3333, 0.4229], ["Ga", 0.8333, 0.6667, 0.4229], ["Ga", 0.8333, 0.1667, 0.4229], ["N", 0.1667, 0.6667, 0.4111], ["N", 0.3333, 1.0, 0.4111], ["N", 0.1667, 0.1667, 0.4111], ["N", 0.3333, 0.5, 0.4111], ["N", 0.5, 0.8333, 0.4111], ["N", 0.5, 0.3333, 0.4111], ["N", 0.6667, 0.6667, 0.4111], ["N", 0.8333, 1.0, 0.4111], ["N", 0.6667, 0.1667, 0.4111], ["N", 0.8333, 0.5, 0.4111], ["N", 0.0, 0.8333, 0.4111], ["N", 1.0, 0.3333, 0.4111], ["Ga", 0.1667, 0.6667, 0.3749], ["Ga", 0.3333, 1.0, 0.3749], ["Ga", 0.1667, 0.1667, 0.3749], ["Ga", 0.3333, 0.5, 0.3749], ["Ga", 0.5, 0.8333, 0.3749], ["Ga", 0.5, 0.3333, 0.3749], ["Ga", 0.6667, 0.6667, 0.3749], ["Ga", 0.8333, 1.0, 0.3749], ["Ga", 0.6667, 0.1667, 0.3749], ["Ga", 0.8333, 0.5, 0.3749], ["Ga", 0.0, 0.8333, 0.3749], ["Ga", 1.0, 0.3333, 0.3749], ["N", 0.0, 0.5, 0.363], ["N", 0.1667, 0.8333, 0.363], ["N", 0.0, 0.0, 0.363], ["N", 0.1667, 0.3333, 0.363], ["N", 0.3333, 0.6667, 0.363], ["N", 0.3333, 0.1667, 0.363], ["N", 0.5, 0.5, 0.363], ["N", 0.6667, 0.8333, 0.363], ["N", 0.5, 0.0, 0.363], ["N", 0.6667, 0.3333, 0.363], ["N", 0.8333, 0.6667, 0.363], ["N", 0.8333, 0.1667, 0.363], ["Ga", 0.0, 0.5, 0.3268], ["Ga", 0.1667, 0.8333, 0.3268], ["Ga", 0.0, 0.0, 0.3268], ["Ga", 0.1667, 0.3333, 0.3268], ["Ga", 0.3333, 0.6667, 0.3268], ["Ga", 0.3333, 0.1667, 0.3268], ["Ga", 0.5, 0.5, 0.3268], ["Ga", 0.6667, 0.8333, 0.3268], ["Ga", 0.5, 0.0, 0.3268], ["Ga", 0.6667, 0.3333, 0.3268], ["Ga", 0.8333, 0.6667, 0.3268], ["Ga", 0.8333, 0.1667, 0.3268], ["N", 0.1667, 0.6667, 0.315], ["N", 0.3333, 1.0, 0.315], ["N", 0.1667, 0.1667, 0.315], ["N", 0.3333, 0.5, 0.315], ["N", 0.5, 0.8333, 0.315], ["N", 0.5, 0.3333, 0.315], ["N", 0.6667, 0.6667, 0.315], ["N", 0.8333, 1.0, 0.315], ["N", 0.6667, 0.1667, 0.315], ["N", 0.8333, 0.5, 0.315], ["N", 0.0, 0.8333, 0.315], ["N", 1.0, 0.3333, 0.315], ["H", 0.3333, 1.0, 0.2961], ["H", 0.1667, 0.1667, 0.2961], ["H", 0.3333, 0.5, 0.2961], ["H", 0.5, 0.8333, 0.2961], ["H", 0.6667, 0.6667, 0.2961], ["H", 0.6667, 0.1667, 0.2961], ["H", 0.8333, 0.5, 0.2961], ["H", 0.0, 0.8333, 0.2961], ["H", 1.0, 0.3333, 0.2961], ["Ga", 0.9982, 0.5022, 0.9993], ["Ga", 0.1755, 0.8449, 0.9991], ["Ga", 0.0054, 0.9958, 0.0059], ["Ga", 0.1565, 0.3266, 0.9961], ["Ga", 0.3286, 0.6741, 0.9983], ["Ga", 0.3294, 0.1509, 0.0016], ["Ga", 0.4921, 0.4988, 0.9967], ["Ga", 0.6717, 0.8483, 0.9998], ["Ga", 0.5042, 0.9962, 0.0065], ["Ga", 0.6679, 0.3261, 0.9964], ["Ga", 0.8276, 0.6631, 0.9965], ["Ga", 0.8199, 0.1438, 0.9997], ["N", 0.1644, 0.6728, 0.0119], ["N", 0.3407, 0.998, 0.0146], ["N", 0.1707, 0.1661, 0.0114], ["N", 0.3231, 0.4984, 0.0096], ["N", 0.501, 0.8291, 0.0132], ["N", 0.4965, 0.3274, 0.0093], ["N", 0.6625, 0.6702, 0.0096], ["N", 0.8424, 0.9972, 0.0145], ["N", 0.6681, 0.1648, 0.0127], ["N", 0.8263, 0.4972, 0.0107], ["N", 0.9986, 0.8262, 0.0116], ["N", 0.9889, 0.3231, 0.0101], ["Ga", 0.1666, 0.6673, 0.0475], ["Ga", 0.333, 0.9994, 0.0499], ["Ga", 0.1684, 0.1693, 0.0484], ["Ga", 0.3316, 0.4999, 0.0462], ["Ga", 0.4995, 0.8303, 0.0489], ["Ga", 0.5014, 0.3342, 0.0466], ["Ga", 0.6662, 0.667, 0.0464], ["Ga", 0.8333, 0.9999, 0.0496], ["Ga", 0.6687, 0.1692, 0.0486], ["Ga", 0.8324, 0.4999, 0.0467], ["Ga", 0.9989, 0.8292, 0.048], ["Ga", 0.9986, 0.3322, 0.0466], ["N", 0.0, 0.5, 0.0599], ["N", 0.1667, 0.8333, 0.0599], ["N", 0.0, 0.0, 0.0599], ["N", 0.1667, 0.3333, 0.0599], ["N", 0.3333, 0.6667, 0.0599], ["N", 0.3333, 0.1667, 0.0599], ["N", 0.5, 0.5, 0.0599], ["N", 0.6667, 0.8333, 0.0599], ["N", 0.5, 0.0, 0.0599], ["N", 0.6667, 0.3333, 0.0599], ["N", 0.8333, 0.6667, 0.0599], ["N", 0.8333, 0.1667, 0.0599], ["Ga", 0.0, 0.5, 0.0961], ["Ga", 0.1667, 0.8333, 0.0961], ["Ga", 0.0, 0.0, 0.0961], ["Ga", 0.1667, 0.3333, 0.0961], ["Ga", 0.3333, 0.6667, 0.0961], ["Ga", 0.3333, 0.1667, 0.0961], ["Ga", 0.5, 0.5, 0.0961], ["Ga", 0.6667, 0.8333, 0.0961], ["Ga", 0.5, 0.0, 0.0961], ["Ga", 0.6667, 0.3333, 0.0961], ["Ga", 0.8333, 0.6667, 0.0961], ["Ga", 0.8333, 0.1667, 0.0961], ["N", 0.1667, 0.6667, 0.1079], ["N", 0.3333, 1.0, 0.1079], ["N", 0.1667, 0.1667, 0.1079], ["N", 0.3333, 0.5, 0.1079], ["N", 0.5, 0.8333, 0.1079], ["N", 0.5, 0.3333, 0.1079], ["N", 0.6667, 0.6667, 0.1079], ["N", 0.8333, 1.0, 0.1079], ["N", 0.6667, 0.1667, 0.1079], ["N", 0.8333, 0.5, 0.1079], ["N", 0.0, 0.8333, 0.1079], ["N", 1.0, 0.3333, 0.1079], ["Ga", 0.1667, 0.6667, 0.1441], ["Ga", 0.3333, 1.0, 0.1441], ["Ga", 0.1667, 0.1667, 0.1441], ["Ga", 0.3333, 0.5, 0.1441], ["Ga", 0.5, 0.8333, 0.1441], ["Ga", 0.5, 0.3333, 0.1441], ["Ga", 0.6667, 0.6667, 0.1441], ["Ga", 0.8333, 1.0, 0.1441], ["Ga", 0.6667, 0.1667, 0.1441], ["Ga", 0.8333, 0.5, 0.1441], ["Ga", 0.0, 0.8333, 0.1441], ["Ga", 1.0, 0.3333, 0.1441], ["N", 0.0, 0.5, 0.156], ["N", 0.1667, 0.8333, 0.156], ["N", 0.0, 0.0, 0.156], ["N", 0.1667, 0.3333, 0.156], ["N", 0.3333, 0.6667, 0.156], ["N", 0.3333, 0.1667, 0.156], ["N", 0.5, 0.5, 0.156], ["N", 0.6667, 0.8333, 0.156], ["N", 0.5, 0.0, 0.156], ["N", 0.6667, 0.3333, 0.156], ["N", 0.8333, 0.6667, 0.156], ["N", 0.8333, 0.1667, 0.156], ["Ga", 0.0, 0.5, 0.1922], ["Ga", 0.1667, 0.8333, 0.1922], ["Ga", 0.0, 0.0, 0.1922], ["Ga", 0.1667, 0.3333, 0.1922], ["Ga", 0.3333, 0.6667, 0.1922], ["Ga", 0.3333, 0.1667, 0.1922], ["Ga", 0.5, 0.5, 0.1922], ["Ga", 0.6667, 0.8333, 0.1922], ["Ga", 0.5, 0.0, 0.1922], ["Ga", 0.6667, 0.3333, 0.1922], ["Ga", 0.8333, 0.6667, 0.1922], ["Ga", 0.8333, 0.1667, 0.1922], ["N", 0.1667, 0.6667, 0.204], ["N", 0.3333, 1.0, 0.204], ["N", 0.1667, 0.1667, 0.204], ["N", 0.3333, 0.5, 0.204], ["N", 0.5, 0.8333, 0.204], ["N", 0.5, 0.3333, 0.204], ["N", 0.6667, 0.6667, 0.204], ["N", 0.8333, 1.0, 0.204], ["N", 0.6667, 0.1667, 0.204], ["N", 0.8333, 0.5, 0.204], ["N", 0.0, 0.8333, 0.204], ["N", 1.0, 0.3333, 0.204], ["H", 0.3333, 1.0, 0.2229], ["H", 0.1667, 0.1667, 0.2229], ["H", 0.3333, 0.5, 0.2229], ["H", 0.5, 0.8333, 0.2229], ["H", 0.6667, 0.6667, 0.2229], ["H", 0.6667, 0.1667, 0.2229], ["H", 0.8333, 0.5, 0.2229], ["H", 0.0, 0.8333, 0.2229], ["H", 1.0, 0.3333, 0.2229], ["O", 0.2164, 0.9645, 0.9718], ["Ba", 0.462, 0.6904, 0.8152], ["Ba", 0.0578, 0.4635, 0.8075], ["O", 0.7168, 0.4793, 0.612], ["O", 0.4347, 0.3463, 0.7409], ["Mg", 0.6638, 0.1688, 0.5669], ["Ba", 0.5318, 0.1884, 0.6385], ["O", 0.3437, 0.9973, 0.9072], ["Ba", 0.2949, 0.5308, 0.939], ["O", 0.9261, 0.6899, 0.6584], ["O", 0.3938, 0.5772, 0.6056], ["O", 0.373, 0.401, 0.9043], ["O", 0.7038, 0.1508, 0.7319], ["Ba", 0.094, 0.1041, 0.5837], ["O", 0.5542, 0.7527, 0.748], ["Mg", 0.1192, 0.4028, 0.704], ["O", 0.5253, 0.996, 0.5518], ["Ba", 0.3188, 0.9071, 0.5816], ["O", 0.7261, 0.8935, 0.8128], ["O", 0.6724, 0.2866, 0.9639], ["O", 0.3447, 0.7449, 0.9672], ["O", 0.0803, 0.4595, 0.7369], ["O", 0.8299, 0.679, 0.9632], ["Ba", 0.0062, 0.4103, 0.5714], ["Ba", 0.9322, 0.5294, 0.8716], ["O", 0.9147, 0.9126, 0.5508], ["O", 0.7843, 0.9491, 0.6107], ["O", 0.5122, 0.1293, 0.785], ["Mg", 0.8049, 0.1358, 0.618], ["O", 0.1246, 0.2889, 0.7906], ["Ba", 0.9149, 0.3191, 0.9418], ["O", 0.7099, 0.6479, 0.9016], ["Ba", 0.3453, 0.7589, 0.8759], ["Ba", 0.4835, 0.9479, 0.9389], ["Ba", 0.0642, 0.6621, 0.7556], ["O", 0.1214, 0.2817, 0.9636], ["O", 0.6159, 0.4554, 0.6786], ["Ba", 0.4982, 0.3565, 0.5834], ["O", 0.3119, 0.1265, 0.5566], ["Ba", 0.7375, 0.5278, 0.8212], ["Ba", 0.2937, 0.7346, 0.6874], ["O", 0.0274, 0.5169, 0.9128], ["O", 0.8333, 0.1657, 0.5543], ["O", 0.5387, 0.5246, 0.7951], ["Ba", 0.6056, 0.6794, 0.7071], ["O", 0.2444, 0.8556, 0.722], ["Ba", 0.9476, 0.2187, 0.7511], ["Ba", 0.0072, 0.0497, 0.8149], ["Ba", 0.231, 0.1424, 0.9367], ["O", 0.5788, 0.8345, 0.6767], ["Ba", 0.356, 0.2524, 0.7935], ["Ba", 0.6522, 0.3276, 0.7551], ["O", 0.0511, 0.4813, 0.6786], ["O", 0.9512, 0.7638, 0.8458], ["Ba", 0.6825, 0.8932, 0.5705], ["O", 0.6936, 0.3465, 0.5539], ["O", 0.0506, 0.1965, 0.7098], ["O", 0.8688, 0.7318, 0.7305], ["O", 0.9964, 0.3006, 0.6105], ["Ba", 0.2156, 0.866, 0.8153], ["O", 0.284, 0.1687, 0.8404], ["O", 0.4409, 0.9533, 0.8437], ["O", 0.4958, 0.7479, 0.9139], ["O", 0.02, 0.9461, 0.9211], ["O", 0.7162, 0.3258, 0.8473], ["Ba", 0.8695, 0.559, 0.698], ["O", 0.1955, 0.3611, 0.5563], ["Ba", 0.6301, 0.4568, 0.9353], ["Ba", 0.0683, 0.7345, 0.9397], ["O", 0.9889, 0.0898, 0.8621], ["Ba", 0.1262, 0.9219, 0.6423], ["Ba", 0.8682, 0.6895, 0.5802], ["O", 0.1489, 0.5664, 0.8489], ["Ba", 0.3689, 0.3029, 0.6992], ["O", 0.3294, 0.5072, 0.7007], ["Ba", 0.3329, 0.5077, 0.7545], ["Ba", 0.4743, 0.1753, 0.8679], ["Ba", 0.7436, 0.7442, 0.7723], ["Ba", 0.0963, 0.9692, 0.7338], ["O", 0.084, 0.8612, 0.598], ["O", 0.0912, 0.9396, 0.7798], ["O", 0.4878, 0.6388, 0.8599], ["Ba", 0.7636, 0.8329, 0.8605], ["O", 0.477, 0.491, 0.9636], ["Ba", 0.69, 0.6233, 0.6437], ["Mg", 0.516, 0.5969, 0.894], ["Mg", 0.3577, 0.5488, 0.57], ["Ba", 0.7788, 0.0922, 0.6901], ["Ba", 0.2193, 0.3446, 0.8634], ["Ba", 0.1064, 0.9609, 0.877], ["O", 0.5248, 0.5577, 0.5541], ["O", 0.0228, 0.5225, 0.9666], ["Ba", 0.2344, 0.3895, 0.6346], ["O", 0.3496, 0.917, 0.6418], ["O", 0.3052, 0.6745, 0.554], ["Ba", 0.7744, 0.8347, 0.9341], ["O", 0.7127, 0.9944, 0.9745], ["O", 0.7545, 0.1884, 0.6498], ["O", 0.2952, 0.2136, 0.6203], ["O", 0.6242, 0.1023, 0.6006], ["Ba", 0.9182, 0.4529, 0.6401], ["Ba", 0.5272, 0.8429, 0.6327], ["Ba", 0.4732, 0.9373, 0.751], ["O", 0.2533, 0.6961, 0.788], ["O", 0.9982, 0.663, 0.5405], ["O", 0.8577, 0.4901, 0.7855], ["Ba", 0.6549, 0.1051, 0.8192]]}, "definitions": "The barrier for holes is the channel's valence edge less the insulator's, and that for electrons is the insulator's conduction edge less the channel's. By our own rule, the glass's valence edge passes over one filled level for every 20 anions, which in oxides usually puts it 0.2 to 0.7 eV under the highest, and with nitrogen can put it further. Its conduction edge passes over up to as many empty levels that are spread over fewer than ten atoms.", "notes_on_the_results": {"known_limit": "Against 12 measured cases on GaN and SiC, ten of this method's conduction edges were within about 0.8 eV, as often high as low. MgO's was about 3 eV too low, and that of an oxide of Al and Ti 1.5 eV too high. So a change in the barrier for electrons between insulators was no better than predicting none. "}, "run_times": ["r²SCAN and HSE06 on the channel's crystal (4 atoms): 11 s on 16 vCPUs (Intel Xeon).", "melt, quench and vibrations of the glass with PET-MAD, 6 runs (92 atoms): 1,745 to 1,849 s each on 4 vCPUs (AMD EPYC).", "r²SCAN relaxation of the glass in the DFT code, 6 runs (92 atoms): 129 to 1,121 s each on 16 vCPUs (AMD EPYC, Intel Xeon).", "levels of the glass in the DFT code, once with HSE06 and twice with dielectric-dependent PBE0, 6 runs (92 atoms): 291 to 591 s each on 16 vCPUs (AMD EPYC, Intel Xeon).", "melt and quench of the insulator on the channel with PET-MAD, 10 runs (275 atoms): 968 to 1,641 s each on 16 vCPUs (AMD EPYC).", "r²SCAN relaxation of the stack in the DFT code, 10 runs (365 atoms): 749 to 1,557 s each on 16 vCPUs (AMD EPYC, Intel Xeon)."]}